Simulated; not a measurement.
{"formula": "Ba3SnO5", "space_group": "I4/mcm", "property": "Seebeck coefficient against doping and temperature", "of": {"carriers": "electrons"}, "method": {"name": "Boltzmann equation at a constant relaxation time, on r²SCAN's bands with spin–orbit coupling", "program": "The DFT code and BoltzTraP2 26.3.1", "known_error": "In our only tests with gaps over 1 eV in r²SCAN, on three oxides and TiCoSb, whose gaps reach 2.2 eV, it fell short of all 14 measured coefficients, typically by a third."}, "notes": ["BoltzTraP2 interpolated the bands from 342 k-points that symmetry leaves distinct, and misses further points near the edges by about 1 meV.", "Each mass is that of one parabolic band with as many electrons and the same conductivity or Seebeck coefficient.", "The values without an axis are for grains of all orientations side by side.", "While one sign of carrier conducts, the coefficient depends on how the relaxation time changes with energy, and not on its length. The second set of values has scattering in proportion to the density of states, which in doped crystals missed measurements by more, nearly always falling short, and sometimes had the wrong sign.", "The highest power factor is sought among the dopings of 10¹⁷ to 10²¹ per cm³ that give the coefficient the carriers' own sign, and leave the Fermi level within 0.5 eV of the gap.", "Doping only moves the Fermi level in the static crystal's bands, which is crude at 10²¹ per cm³. Phonon drag and polarons are left out, and whether the crystal can be so doped or so heated isn't calculated.", "The remaining notes are on the crystal's structure and ground state.", "The gap of an oxide of Zn, Cd, In or tetravalent Sn in r²SCAN is often half the real one."], "caution": "Some of these results are doubtful; see the notes after them.", "structure": {"cell": {"a": 7.317, "c": 12.409}, "sites": [["Ba", "4a", 0, 0, 0.25], ["Ba", "8h", 0.1812, 0.6812, 0], ["Sn", "4b", 0, 0.5, 0.25], ["O", "4c", 0, 0, 0], ["O", "16l", 0.1474, 0.6474, 0.3481]], "relaxed_in": "r²SCAN", "starting_structure": "a calculated one from the Alexandria database"}, "values": {"net_doping_per_cm3": [1e+18, 1e+19, 1e+20, 1e+21], "seebeck_coefficient_microvolt_per_K": {"300 K": [-397, -207, -66, null], "600 K": [-488, -293, -122, null], "900 K": [-544, -347, -165, null]}, "seebeck_coefficient_with_scattering_by_density_of_states_microvolt_per_K": {"300 K": [-345, -161, -38, null], "600 K": [-435, -241, -79, null], "900 K": [-487, -291, -113, null]}, "seebeck_coefficient_by_axis_microvolt_per_K": {"a": {"300 K": [-396, -207, -66, null], "600 K": [-488, -293, -122, null], "900 K": [-544, -347, -165, null]}, "c": {"300 K": [-397, -207, -66, null], "600 K": [-489, -294, -122, null], "900 K": [-544, -347, -165, null]}}, "conductivity_over_relaxation_time_1e18_per_ohm_m_s": {"300 K": [0.058, 0.57, 5.2, null], "600 K": [0.055, 0.54, 5.1, null], "900 K": [0.051, 0.51, 4.8, null]}, "conductivity_over_relaxation_time_by_axis_1e18_per_ohm_m_s": {"a": {"300 K": [0.054, 0.53, 4.9, null], "600 K": [0.05, 0.5, 4.7, null], "900 K": [0.047, 0.47, 4.5, null]}, "c": {"300 K": [0.066, 0.66, 6.0, null], "600 K": [0.063, 0.62, 5.8, null], "900 K": [0.059, 0.59, 5.5, null]}}, "fermi_level_above_the_conduction_band_bottom_eV": {"300 K": [-0.05, 0.02, 0.15, null], "600 K": [-0.16, -0.04, 0.14, null], "900 K": [-0.3, -0.11, 0.11, null]}, "conductivity_mass_in_electron_masses": {"300 K": [0.49, 0.49, 0.54, null], "600 K": [0.52, 0.52, 0.56, null], "900 K": [0.55, 0.55, 0.59, null]}, "seebeck_mass_in_electron_masses": {"300 K": [0.47, 0.47, 0.49, null], "600 K": [0.48, 0.48, 0.5, null], "900 K": [0.49, 0.49, 0.5, null]}, "highest_power_factor_over_relaxation_time_1e10_W_per_m_K2_s": {"300 K": 2.8, "600 K": 7.6, "900 K": 13}, "doping_at_that_power_factor_per_cm3": {"300 K": 3e+19, "600 K": 8e+19, "900 K": 1e+20}, "seebeck_coefficient_at_that_power_factor_microvolt_per_K": {"300 K": -135, "600 K": -139, "900 K": -141}, "gap_of_these_bands_eV": 1.94}, "ground_state": {"method": "r²SCAN", "program": "dft", "energy_above_hull_meV_per_atom": 111, "magnetic_order": "none"}, "notes_on_the_results": {"notes": ["The bands have a gap of 1.94 eV, against a gap of 1.95 eV without spin–orbit coupling.", "Within 0.3 eV of their bottom, the conduction bands have minima at Γ (one valley).", "A null Seebeck coefficient at one doping is where the Fermi level would lie over 0.5 eV beyond the gap, which wasn't calculated."]}, "run_times": {"this_property": ["r²SCAN+SOC single point with band energies, 3 runs (18 atoms, 32 k-points): from 28 s (bands at 18 k-points) to 3.0 min (bands at 251 k-points) on 16 vCPUs (Intel Xeon), summing to 4.7 min.", "BoltzTraP2, band interpolation and Boltzmann transport (18 atoms, 8 bands, 342 irreducible k-points): 5 s on 4 vCPUs (AMD EPYC).", "BoltzTraP2, band interpolation and search for valleys (18 atoms, 8 bands, 342 irreducible k-points): 4 s on 4 vCPUs (AMD EPYC).", "Together these used 76 vCPU-minutes."]}}